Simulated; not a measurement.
{"series": "TiHCl3*, on the clean faces of conductors", "what_changes": "the face", "about": "These values are gathered from the members' own records, and the series may have further members that aren't given here. A pair of members is compared in the methods that have both. The methods disagree on it if two put it in opposite orders, each by more than any stated margin, and it's otherwise too close to tell if one is within that margin. Signs are counted likewise. A percentage is null where the mean size is within the margin. Agreement between methods doesn't show that they're right.", "quantities": [{"quantity": "the energy of Ti(solid) + 3 HCl(g) → TiHCl3* + H2(g), in eV", "methods_and_checks": ["Plane-wave PAW DFT. rev-vdW-DF2 made the structures and vibrations, from starts that learned potentials proposed, and r²SCAN+rVV10, optB88-vdW and RPBE are single points on those structures. optB88-vdW is close kin to rev-vdW-DF2, so their agreement shows little, and RPBE has no dispersion, so it binds large fragments too weakly. A star marks what is adsorbed. Each fragment is alone in its cell on a clean face, where a film that grows is crowded and rough. Energies are electronic, with no zero-point energy unless they say so. Against 9 binding energies of H, O and small molecules on Ru, Rh and Ir, derived from measurements, the mean absolute error was 0.33 eV (29% of the mean size) in rev-vdW-DF2, 0.49 (43%) in r²SCAN+rVV10, 0.33 (29%) in optB88-vdW and 0.29 (25%) in RPBE. In rev-vdW-DF2, all of them were too strong. RPBE's error is mostly that of NH₃ and two alkanes, which it binds too weakly or not at all. In rev-vdW-DF2, 7 differences between them of over 0.2 eV (0.61 on average) were 25% off, and 100% had the right sign. So rev-vdW-DF2 missed our pass mark (0.2 eV and 25%, with differences under 50% off and 85% right in sign). Trends between faces are barely tested. No measured case had a halogen, a precursor or a large ligand, or was on Mo or a compound. In all 26 whole reactions that were checked against tabulated enthalpies (of metal halides, carbonyls and RuO₄), all four methods put the way from the gaseous precursor to the film too far uphill, by a mean 1.6 to 1.9 eV a molecule (47% to 57% of the mean size). Their spread doesn't show this error, and how it's shared among the steps is unknown."], "members": [{"member": "Al₃Ti(110)", "rev-vdW-DF2": -5.86, "r²SCAN+rVV10": -6.21, "optB88-vdW": -6.09, "RPBE": -4.75}, {"member": "γ-TiAl(110)", "rev-vdW-DF2": -5.99, "r²SCAN+rVV10": -6.4, "optB88-vdW": -6.24, "RPBE": -4.97}], "agreement": {"margin": 0.05, "all methods but RPBE": {"on_each_member's_sign": {"agree": 2, "disagree": 0}, "on_each_pair's_order": {"agree": 1, "disagree": 0}}, "all methods": {"on_each_member's_sign": {"agree": 2, "disagree": 0}, "on_each_pair's_order": {"agree": 1, "disagree": 0}}, "r²SCAN+rVV10 against rev-vdW-DF2": {"on_each_member's_sign": {"agree": 2, "disagree": 0}, "on_each_pair's_order": {"agree": 1, "disagree": 0}, "mean_difference": -0.38, "mean_absolute_difference_as_percent_of_the_mean_size": 6.4, "mean_absolute_difference_in_changes_between_members_as_percent_of_their_mean_size": 46.2}, "optB88-vdW against rev-vdW-DF2": {"on_each_member's_sign": {"agree": 2, "disagree": 0}, "on_each_pair's_order": {"agree": 1, "disagree": 0}, "mean_difference": -0.24, "mean_absolute_difference_as_percent_of_the_mean_size": 4.1, "mean_absolute_difference_in_changes_between_members_as_percent_of_their_mean_size": 15.4}, "RPBE against rev-vdW-DF2": {"on_each_member's_sign": {"agree": 2, "disagree": 0}, "on_each_pair's_order": {"agree": 1, "disagree": 0}, "mean_difference": 1.07, "mean_absolute_difference_as_percent_of_the_mean_size": 18.0, "mean_absolute_difference_in_changes_between_members_as_percent_of_their_mean_size": 69.2}}}]}